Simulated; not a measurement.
{"formula": "C14H8Cl2N2O4", "space_group": "P-1", "property": "orbital make-up of the electronic states", "method": {"name": "r²SCAN+rVV10, with Löwdin's projections of the states", "program": "our DFT code", "known_error": "In our tests on 61 crystals, our DFT code and VASP agreed within 0.05 eV on a centre and 1 point on a share nine times in ten, but another choice of orbitals often changes a share by 10 to 60% of itself, and typically moves a centre by 0.1 eV, or by 0.3 for an early metal's d and 0.7 for a metal's p."}, "notes": ["Our DFT code projects the states on free atoms' orbitals, made orthogonal by Löwdin's method, and our own script averages over energy, so counts and shares are approximate.", "A shell's centre is the mean energy of the middle 80% of its filled states, over all its element's atoms, and its marks are the means around their 10% and 90% points. Its count includes its share of the bonds, so a formally empty shell has one too.", "Energies are from the valence-band top, and states are counted down to −12 eV. A shell may have gaps between its marks, so its centre is a mean and needn't be a level. Weight in a distant band can pull a mark far out, and the centre too.", "The shares of the highest filled and the lowest empty state are means over any states that are degenerate with them. Those within 0.3 eV can differ, since a flatter band nearby can outweigh that state.", "The rest of the states lies in shells that aren't named, such as most elements' outer s, or in no orbital, as between the atoms."], "caution": "Some of these results are doubtful; see the notes after them.", "values": {"filled_shells": {"C 2p": {"electrons_per_atom": 2.5, "centre_eV": -5.57, "lower_mark_eV": -9.8, "upper_mark_eV": -1.3}, "H 1s": {"electrons_per_atom": 0.6, "centre_eV": -6.49, "lower_mark_eV": -10.4, "upper_mark_eV": -3.5}, "O 2p": {"electrons_per_atom": 4.6, "centre_eV": -4.55, "lower_mark_eV": -9.0, "upper_mark_eV": -1.3}, "N 2p": {"electrons_per_atom": 3.5, "centre_eV": -4.89, "lower_mark_eV": -10.2, "upper_mark_eV": -1.4}, "Cl 3p": {"electrons_per_atom": 5.0, "centre_eV": -3.25, "lower_mark_eV": -6.5, "upper_mark_eV": -1.2}}, "shares_within_0.3_eV_of_the_valence_band_top_percent": {"C 2p": 50, "Cl 3p": 28, "O 2p": 20, "the rest": 2}, "shares_within_0.3_eV_of_the_conduction_band_bottom_percent": {"C 2p": 53, "O 2p": 43, "Cl 3p": 1, "N 2p": 1, "the rest": 3}, "shares_of_the_highest_filled_state_percent": {"C 2p": 49, "Cl 3p": 30, "O 2p": 20, "the rest": 1}, "shares_of_the_lowest_empty_state_percent": {"C 2p": 54, "O 2p": 41, "Cl 3p": 2, "the rest": 2}}, "structure": {"cell": {"a": 3.697, "b": 7.829, "c": 22.041, "alpha": 93.66, "beta": 96.64, "gamma": 91.14}, "sites": [["C", "2i", 0.0216, 0.047, 0.4385], ["C", "2i", 0.033, 0.945, 0.9374], ["C", "2i", 0.1165, 0.5988, 0.7712], ["C", "2i", 0.1359, 0.1685, 0.0245], ["C", "2i", 0.1448, 0.8395, 0.5194], ["C", "2i", 0.1731, 0.882, 0.461], ["C", "2i", 0.1693, 0.1197, 0.9649], ["C", "2i", 0.1844, 0.4607, 0.8058], ["C", "2i", 0.1801, 0.5924, 0.7091], ["C", "2i", 0.3208, 0.3107, 0.779], ["C", "2i", 0.3183, 0.4486, 0.6823], ["C", "2i", 0.4205, 0.9705, 0.2765], ["C", "2i", 0.3929, 0.3054, 0.7167], ["C", "2i", 0.4992, 0.9669, 0.2154], ["H", "2i", 0.0111, 0.713, 0.7925], ["H", "2i", 0.1329, 0.4646, 0.8533], ["H", "2i", 0.1188, 0.7007, 0.6817], ["H", "2i", 0.3157, 0.0839, 0.2983], ["H", "2i", 0.317, 0.1738, 0.8846], ["H", "2i", 0.3469, 0.8315, 0.3805], ["H", "2i", 0.37, 0.4419, 0.635], ["H", "2i", 0.4583, 0.0778, 0.1887], ["O", "2i", 0.045, 0.0753, 0.385], ["O", "2i", 0.0732, 0.909, 0.8837], ["O", "2i", 0.3314, 0.784, 0.4225], ["O", "2i", 0.3216, 0.2196, 0.9295], ["N", "2i", 0.3804, 0.1712, 0.812], ["N", "2i", 0.4686, 0.8369, 0.3095], ["Cl", "2i", 0.2885, 0.3664, 0.0556], ["Cl", "2i", 0.3102, 0.6517, 0.5452]], "relaxed_in": "r²SCAN+rVV10", "starting_structure": "a measured one from the Crystallography Open Database"}, "ground_state": {"method": "r²SCAN+rVV10", "program": "our DFT code", "energy_above_hull_meV_per_atom": 333, "magnetic_order": "none"}, "notes_on_the_results": {"notes": ["What a shell has below the lowest energy that is counted, as in the 2s bands of N, O and F, is left out, so its count can be short. That limit may run through a band here, so the marks and centres of H 1s and N 2p may depend on it.", "The remaining notes are on the crystal's structure and ground state.", "In our tests on crystals of molecules, so narrow a gap in r²SCAN+rVV10 was typically 25 to 40% narrower than HSE06's, which may itself be too narrow."]}, "run_times": {"this_property": ["Our DFT code, r²SCAN+rVV10 single point with density of states (60 atoms, 84 k-points, 315-point k-mesh for the density of states): 5.7 min on 16 vCPUs (Intel Xeon)."]}}